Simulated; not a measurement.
{"material": "amorphous Ta₉₄Te₆ oxide", "family": "optical oxide films and glasses", "design": {"base": "Ta", "second": "Te", "second_percent": 6, "third": null, "third_percent": 0, "fourth": null, "fourth_percent": 0}, "nominal_atomic_percent": {"O": 71.18, "Ta": 27.09, "Te": 1.73}, "method": "One cell of this glass, which learned potentials quenched from the melt and DFT then relaxed. One cell's values scatter about the glass's. Springs kept the hot anions from pairing. So fast a quench leaves more disorder than a real glass has, and the composition may really crystallise or unmix. VASP then calculated the cells in r²SCAN+rVV10 at one k-point, without spin. A cell counts as relaxed if no force is over 0.15 eV/Å. A learned potential proposes how the ions follow a strain or a field, and directions in which it slides are pinned. That can leave one cell's modulus a fifth too high. The moduli are Voigt's averages, an upper bound. Neighbours are counted within 1.32 times the cation's usual distance to its three nearest anions, and their means are over the cations. The mean bond length averages each kind of bond's median. The formation energy is from the elements' crystals and molecules, whose runs had their own cutoff and k-meshes, with no correction. The electrons' responses are plain r²SCAN's. The spectrum is of independent electrons on a finer mesh, with the empty bands raised by HSE06's shift. Tauc's line is fitted where α is 30,000 to 200,000 per cm, and no gap is given where it ends well below the cells' lowest transitions. The index is at 633 nm, from ε∞ in a finite field, with that spectrum's dispersion.", "check_against_measurements": {"summary": "Against measurements on dense films and bulk glasses of oxides and oxynitrides, this method's mean error, and its root-mean-square error in a change, were: density 1% low and 5% (45 cases); Young's modulus 18% low and 21% (29 cases); index 1% high and 3% (34 cases); dielectric constant κ 3% low and 37% (76 cases); Tauc gap 13% low and 23% (31 cases, and 1 with no value). Over amorphous materials of all sorts, they were 1% high and 2% for 50 bond lengths, and 1% high and 13% for 53 coordination numbers. No formation energy or thermal conductivity was compared.", "properties": {"density": {"bar": "met", "least_change_taken_as_resolved": "12%"}, "Young's modulus": {"bar": "missed, with an error in a change of 21% (23% among films), against a bar of 11% and 64% for predicting no change", "least_change_taken_as_resolved": "26%"}, "refractive index": {"bar": "missed, with an error in a change of 4.1% among films, against a bar of 3.5% and 19% for predicting no change", "least_change_taken_as_resolved": "7%"}, "dielectric constant κ": {"bar": "missed, with an error in a change of 37% (45% among films), against a bar of 15% and 90% for predicting no change", "least_change_taken_as_resolved": "57%"}, "Tauc gap": {"bar": "missed, with an error in a change of 23%, against a bar of 9% and 39% for predicting no change", "least_change_taken_as_resolved": "26%"}, "mean bond length": {"bar": "missed, with an error in a change of 2.7% among films, against a bar of 2% and 22% for predicting no change", "least_change_taken_as_resolved": "4%"}, "mean coordination number": {"bar": "missed, with an error in a change of 13% (15% among films), against a bar of 10% and 69% for predicting no change", "least_change_taken_as_resolved": "17%"}}}, "atoms_in_the_cell": {"O": 72, "Ta": 28, "Te": 1}, "density_g_per_cm3": 7.167, "youngs_modulus_gpa": 86.542, "mean_coordination": 5.586, "mean_bond_length_angstrom": 1.953, "formation_energy_ev_per_atom": -2.955, "bulk_modulus_gpa": 52.559, "shear_modulus_gpa": 35.307, "failures": [], "structure_from_the_learned_potential": {"cubic_cell_side_angstrom": 11.418, "positions_angstrom": {"O": [[0.724, 8.463, 1.92], [1.116, 9.77, 4.421], [7.961, 3.803, 1.725], [2.098, 2.311, 3.777], [9.953, 8.946, 0.179], [3.529, 6.24, 9.377], [7.962, 6.37, 3.209], [4.089, 2.579, 5.599], [7.832, 10.664, 4.02], [0.359, 1.57, 5.543], [5.741, 5.028, 1.657], [1.84, 4.434, 5.557], [2.235, 7.283, 4.556], [3.179, 0.554, 0.582], [5.57, 0.608, 9.795], [11.246, 3.481, 1.848], [6.78, 10.525, 7.515], [8.085, 10.641, 10.044], [1.298, 4.716, 9.455], [6.278, 7.622, 4.89], [10.137, 11.349, 2.402], [10.961, 1.26, 11.185], [8.827, 1.26, 0.701], [8.562, 5.233, 8.18], [6.24, 2.764, 0.016], [3.984, 9.237, 5.387], [1.271, 2.481, 7.581], [9.988, 5.765, 1.245], [6.097, 9.016, 10.604], [9.229, 1.971, 3.294], [6.634, 1.2, 2.257], [3.335, 4.122, 7.839], [10.356, 4.008, 5.034], [1.717, 7.163, 7.758], [0.85, 6.436, 0.145], [8.211, 7.714, 9.682], [0.931, 10.32, 11.074], [3.543, 11.358, 3.337], [10.501, 0.527, 8.813], [7.673, 10.152, 1.255], [4.199, 7.833, 2.812], [8.316, 9.09, 5.916], [2.477, 8.149, 10.525], [10.006, 3.02, 7.658], [0.038, 7.321, 5.57], [11.397, 5.385, 7.142], [1.053, 1.079, 1.753], [9.849, 8.279, 3.76], [6.57, 0.929, 5.511], [8.831, 6.243, 5.813], [0.036, 7.789, 9.701], [3.766, 6.526, 6.404], [4.354, 9.504, 8.935], [4.079, 2.765, 9.773], [2.129, 0.965, 9.309], [2.635, 0.452, 6.045], [9.373, 0.468, 6.369], [8.032, 2.023, 9.545], [4.229, 2.71, 2.07], [8.049, 3.349, 5.865], [4.637, 7.054, 0.342], [5.729, 6.988, 8.73], [1.672, 2.727, 11.019], [2.517, 5.215, 1.746], [6.076, 2.305, 7.67], [0.318, 6.142, 3.195], [7.773, 5.291, 10.957], [4.423, 5.62, 3.887], [7.541, 7.472, 0.918], [5.966, 4.54, 9.123], [6.47, 3.238, 3.895], [5.745, 4.658, 6.447]], "Ta": [[8.156, 0.083, 2.394], [4.651, 5.406, 7.741], [2.937, 1.399, 2.32], [9.162, 0.796, 10.213], [2.278, 3.01, 9.226], [2.132, 2.569, 5.656], [0.308, 8.076, 3.803], [5.97, 2.756, 5.811], [7.824, 10.963, 5.932], [8.07, 8.848, 11.263], [2.779, 10.52, 4.86], [1.537, 6.295, 6.098], [0.521, 5.258, 1.633], [5.935, 2.573, 9.56], [6.149, 3.021, 1.869], [7.404, 6.027, 9.334], [5.986, 10.379, 9.192], [10.601, 1.629, 1.693], [1.517, 6.577, 9.551], [8.172, 5.687, 1.435], [9.78, 4.723, 6.717], [4.352, 7.856, 10.114], [8.256, 7.579, 4.73], [0.382, 8.578, 0.025], [1.556, 0.735, 11.033], [4.194, 6.058, 2.02], [10.854, 1.498, 7.176], [4.42, 7.369, 4.668]], "Te": [[8.647, 3.681, 4.06]]}}, "structure_relaxed_by_dft": {"cubic_cell_side_angstrom": 11.371, "positions_angstrom": {"O": [[0.745, 8.415, 1.898], [1.123, 9.764, 4.416], [7.978, 3.744, 1.726], [2.068, 2.332, 3.741], [9.897, 8.945, 0.197], [3.485, 6.22, 9.297], [7.94, 6.371, 3.193], [4.085, 2.582, 5.54], [7.743, 10.473, 4.01], [0.372, 1.515, 5.503], [5.794, 5.031, 1.657], [1.834, 4.429, 5.526], [2.234, 7.292, 4.518], [3.185, 0.556, 0.576], [5.527, 0.629, 9.787], [11.166, 3.441, 1.88], [6.692, 10.486, 7.466], [8.02, 10.608, 9.996], [1.286, 4.684, 9.394], [6.271, 7.618, 4.871], [10.081, 11.257, 2.431], [10.907, 1.259, 11.149], [8.777, 1.213, 0.727], [8.554, 5.217, 8.163], [6.232, 2.766, 0.024], [3.991, 9.212, 5.373], [1.26, 2.482, 7.537], [9.93, 5.723, 1.235], [6.043, 8.975, 10.556], [9.177, 1.924, 3.34], [6.596, 1.18, 2.296], [3.327, 4.091, 7.783], [10.356, 3.957, 5.039], [1.697, 7.198, 7.708], [0.812, 6.392, 0.114], [8.189, 7.707, 9.62], [0.922, 10.284, 11.01], [3.555, 11.327, 3.329], [10.472, 0.5, 8.791], [7.582, 10.111, 1.25], [4.197, 7.797, 2.77], [8.332, 9.021, 5.985], [2.428, 8.101, 10.491], [9.969, 2.984, 7.639], [0.019, 7.273, 5.522], [0.006, 5.375, 7.159], [1.053, 1.047, 1.747], [9.817, 8.288, 3.737], [6.567, 0.929, 5.434], [8.815, 6.184, 5.762], [11.357, 7.766, 9.648], [3.743, 6.51, 6.361], [4.283, 9.483, 8.918], [4.072, 2.803, 9.772], [2.151, 0.967, 9.259], [2.672, 0.485, 6.068], [9.318, 0.453, 6.341], [8.009, 2.045, 9.515], [4.216, 2.748, 2.056], [8.043, 3.319, 5.836], [4.616, 6.985, 0.317], [5.692, 6.979, 8.674], [1.66, 2.727, 10.989], [2.497, 5.195, 1.725], [6.048, 2.297, 7.63], [0.314, 6.121, 3.178], [7.724, 5.265, 10.903], [4.412, 5.593, 3.877], [7.482, 7.437, 0.899], [5.941, 4.533, 9.068], [6.465, 3.273, 3.877], [5.741, 4.66, 6.389]], "Ta": [[8.105, 0.039, 2.428], [4.639, 5.388, 7.693], [2.939, 1.409, 2.308], [9.124, 0.794, 10.181], [2.282, 2.999, 9.185], [2.126, 2.553, 5.628], [0.33, 8.077, 3.78], [5.968, 2.75, 5.77], [7.779, 10.883, 5.911], [8.02, 8.82, 11.211], [2.791, 10.511, 4.866], [1.543, 6.283, 6.065], [0.489, 5.224, 1.619], [5.93, 2.568, 9.529], [6.147, 3.001, 1.892], [7.371, 6.021, 9.288], [5.928, 10.352, 9.157], [10.547, 1.591, 1.708], [1.471, 6.548, 9.483], [8.098, 5.647, 1.437], [9.763, 4.702, 6.717], [4.31, 7.825, 10.06], [8.25, 7.571, 4.722], [0.369, 8.542, 0.009], [1.553, 0.736, 10.987], [4.188, 6.007, 2.007], [10.82, 1.46, 7.145], [4.411, 7.366, 4.637]], "Te": [[8.675, 3.661, 4.055]]}}, "run_times": ["melt and quench on the learned potential PET-MAD-S 1.6 (with VASP's single points, to correct its pressure), 6 runs (97 to 101 atoms): 4,918 to 5,365 s each on 4 vCPUs (Intel Xeon).", "r²SCAN+rVV10 relaxation in VASP, 6 runs (97 to 101 atoms): 374 to 3,073 s each on 16 vCPUs (AMD EPYC, Intel Xeon).", "r²SCAN response to a field in VASP, 4 runs (97 to 101 atoms): 1,515 to 3,553 s each on 16 vCPUs (AMD EPYC, Intel Xeon).", "r²SCAN response to a field in VASP (again, by damped steps, as the Born charges had missed their sum rule) (97 atoms): 3,094 s on 16 vCPUs (AMD EPYC).", "r²SCAN+rVV10 force constants in VASP, 4 runs (97 to 101 atoms): 616 to 845 s each on 16 vCPUs (AMD EPYC, Intel Xeon).", "r²SCAN+rVV10 elastic constants in VASP, 6 runs (97 to 101 atoms): 1,151 to 1,505 s each on 16 vCPUs (AMD EPYC).", "HSE06 levels in VASP, 4 runs (97 to 101 atoms): 242 to 378 s each on 16 vCPUs (AMD EPYC, Intel Xeon).", "r²SCAN optical spectrum in VASP, 4 runs (97 to 101 atoms): 435 to 1,385 s each on 16 vCPUs (AMD EPYC, Intel Xeon)."]}